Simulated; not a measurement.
{"formula": "Ca7MnN6", "space_group": "Pbcn", "property": "refractive index and optical absorption", "method": {"name": "r²SCAN by independent particles, moved to HSE06's gap, without excitons, local fields, phonons or spin–orbit coupling", "program": "dft", "known_error": "We have no test on magnets, and in our tests on 54 other crystals with direct gaps over 1.2 eV, it missed the refractive index measured below the gap by 3% on average."}, "notes": ["HSE06 can hold up moments and open a false gap in a compound that is really a metal, as many with one d electron or a mixed valence are.", "The onsets share the error of HSE06's gap. In our tests on 44 magnetic insulators of 3d metals, HSE06 missed the measured gap, mostly an edge of absorption, by 0.7 eV on average, and was usually too wide.", "The remaining notes are on the crystal's structure and ground state.", "r²SCAN can choose the wrong magnetic order, or give one to a crystal that really has none."], "caution": "Some of these results are doubtful; see the notes after them.", "structure": {"cell": {"a": 10.754, "b": 6.229, "c": 12.915}, "sites": [["Ca", "4c", 0, 0.0548, 0.25], ["Ca", "8d", 0.0391, 0.2285, 0.522], ["Ca", "8d", 0.204, 0.389, 0.1213], ["Ca", "8d", 0.2312, 0.3527, 0.8735], ["Mn", "4c", 0, 0.5611, 0.25], ["N", "8d", 0.0548, 0.3774, 0.3522], ["N", "8d", 0.1264, 0.2566, 0.7078], ["N", "8d", 0.1675, 0.0946, 0.9972]], "relaxed_in": "r²SCAN", "starting_structure": "a calculated one from the Materials Project"}, "values": {"refractive_index_at_long_wavelengths": 2.61, "electronic_permittivity": 6.79, "refractive_index_at_589_nm": 2.5, "refractive_index_at_589_nm_by_polarisation": {"along a": 2.56, "along b": 2.57, "along c": 2.4}, "birefringence_at_long_wavelengths": 0.154, "birefringence_at_589_nm": 0.169, "abbe_number": null, "onset_of_direct_absorption_at_1_per_μm_eV": 1.38, "onset_above_band_gap_eV": 0.01, "onset_of_direct_absorption_at_10_per_μm_eV": 1.47, "direct_absorption_at_589_nm_per_μm": 8.9, "efficiency_of_an_ideal_solar_cell_0.5_μm_thick_by_direct_absorption_percent": 32.4}, "ground_state": {"method": "r²SCAN", "program": "dft", "energy_above_hull_meV_per_atom": 48, "magnetic_order": "antiferromagnetic"}, "notes_on_the_results": {"notes": ["Every transition is moved up by 0.98 eV, which makes the least direct gap 1.37 eV, as in HSE06. That is also its band gap.", "The transition across r²SCAN's least direct gap is forbidden or nearly so: its Kane energy 2|p|²/m is under 0.01 eV. The first transition at that point whose mean Kane energy is 1 eV or more lies 2.59 eV higher. But absorption is strong just above that gap, so the transition across the least direct gap doesn't describe the edge.", "The polarisations' onsets lie close together: their spread, from where one reaches 1 per μm to where all do, is 0.07 eV.", "Up to 8 eV, the mean ε₂, smoothed by 0.1 eV, has peaks of 4.1 at 1.6 eV, 3.1 at 2.4 eV and 6.8 at 6.3 eV.", "Light of 589 nm lies above the direct gap, so the index there is the real part of a complex one, which we haven't tested and which can change fast with the wavelength. The mean index doesn't rise from 656 nm to 486, where it is 2.67 and 2.36, so it has no Abbe number.", "Sunlight (AM1.5G) offers 34.0 mA/cm² above the band gap of 1.37 eV, of which a film 500 nm thick on a mirror, with no reflection at its front, absorbs 32.8. With only the radiative loss of a perfect absorber with that gap, a film's efficiency would be 32.4%. That is as uncertain as the absorption near the edge.", "The shift exceeds the gap that it corrects, so the strength of the absorption near the edge is uncertain. Where that absorption is strong, the index is uncertain too, even at long wavelengths. In a magnet one shift for all transitions is crude, and those within an ion's own shell, which colour many such crystals, are missing. Its magnetic order, with its orbitals, has less symmetry than the given structure, and so adds to any difference between polarisations. Domains, or warmth, would average that part out.", "The remaining notes are on the crystal's structure and ground state.", "Without a U, the gap in r²SCAN of a compound with moments on an open d shell can be several times too narrow."]}, "run_times": {"this_property": ["HSE06 single point with band energies (112 atoms, 2 k-points, bands at 1 k-point, spin-polarised): 1.9 min on 32 vCPUs (Intel Xeon).", "r²SCAN single point with independent-particle optics (112 atoms, 48 k-points, 12-point k-mesh for the optics, 1,135 bands, k·p interpolation between the k-points, spin-polarised): 16 min on 32 vCPUs (Intel Xeon).", "r²SCAN single point with independent-particle optics (112 atoms, 48 k-points, 1 k-point for the optics, 448 empty bands, spin-polarised): 33 min on 32 vCPUs (AMD EPYC).", "Together these used 27 vCPU-hours."]}}